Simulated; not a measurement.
{"formula": "BaNpO4(OH)·H2O", "space_group": "P-1", "property": "large polarons", "method": {"name": "r²SCAN, by Fröhlich's model and Feynman's solution of it, from the band masses, the Born charges and the vibrations at Γ", "program": "dft", "known_error": "In our tests on six simple semiconductors and halides, the electrons' coupling lay within 20% of the value that follows from measurements in five (listed by Devreese, arXiv:cond-mat/0004497) and was half of it in CuCl (whose measured phonon we took from memory), and holes, edges of d or f bands and compounds of Pb, Bi or Po weren't tested."}, "notes": ["Spin–orbit coupling is left out. Where an edge is made of the levels of Np, other than s levels, it can change that carrier's mass severalfold, and the other values change with the mass.", "Masses are in electron masses, at the polar phonons' energy from each band edge, and α is the Fröhlich coupling. The model leaves out short-range forces, which can trap a carrier whatever its α.", "Here k is in the reciprocal vectors of the cell that is given.", "The remaining notes are on the crystal's structure and ground state.", "Where empty 5f levels set the gap, that in r²SCAN can be far narrower than a hybrid functional's, and we haven't tested it against measurement.", "With spin–orbit coupling a gap in r²SCAN is usually too narrow, so it needn't be nearer the real one than the gap without."], "caution": "Some of these results are doubtful; see the notes after them.", "values": {"electron_frohlich_coupling": null, "electron_polaron_binding_meV": null, "electron_polaron_mass_m_e": null, "hole_frohlich_coupling": 7.41, "hole_polaron_binding_meV": null, "hole_polaron_mass_m_e": null, "mean_longitudinal_polar_phonon_meV": 44}, "structure": {"cell": {"a": 6.79, "b": 7.009, "c": 7.406, "alpha": 89.58, "beta": 65.52, "gamma": 66.42}, "sites": [["Ba", "2i", 0.2089, 0.4601, 0.167], ["Np", "1a", 0, 0, 0], ["Np", "1h", 0.5, 0.5, 0.5], ["O", "2i", 0.0754, 0.2341, 0.9799], ["O", "2i", 0.2108, 0.4918, 0.54], ["O", "2i", 0.2475, 0.8418, 0.0712], ["O", "2i", 0.2938, 0.8658, 0.6585], ["O", "2i", 0.3207, 0.0808, 0.3245], ["O", "2i", 0.4648, 0.4384, 0.7554], ["H", "2i", 0.2667, 0.9543, 0.5612], ["H", "2i", 0.3443, 0.964, 0.2354], ["H", "2i", 0.4774, 0.061, 0.3121]], "relaxed_in": "r²SCAN", "starting_structure": "a calculated one from the Materials Project"}, "ground_state": {"method": "r²SCAN", "program": "dft", "energy_above_hull_meV_per_atom": 30, "magnetic_order": "none"}, "notes_on_the_results": {"notes": ["ε∞ is 3.28 and ε₀ is 9.48, and 1/ε∞ − 1/ε₀, as a mean over directions, is 0.199. The longitudinal polar modes that screen most lie between 17 and 99 meV. One mean stands for them only roughly.", "Electrons, at Γ: their bands are flat in some direction, so they have no mass, and the model doesn't apply.", "Holes, at the zone-boundary point k = (0, 0.5, −0.5): the conductivity mass is 3.6, and α uses ⟨√m⟩² = 3.9. Summed over the polar modes, α is 7.41, and with a mean phonon of 45 meV the length √(ħ/2mω) is 4.7 Å. The polaron is bound by 389 meV, and its mass is 160. With the band's anisotropy, the coupling is taken to add to the polaron's mass as α = 8.45 would in a round band. By direction and band, the masses run from about 1.9 to 6.7 or more, so one mass stands for them only roughly. The polaron's binding and mass count as no value, since so strongly coupled a carrier may well trap itself and hop, which a large polaron's model doesn't describe."]}, "run_times": {"this_property": ["r²SCAN DFPT Γ-point phonons, permittivity and Born charges with their ground state (22 atoms, 60 k-points, 96-point k-mesh for the field's response in a reduced basis): 40 min on 16 vCPUs (Intel Xeon).", "r²SCAN single point with band energies, 4 runs (22 atoms, 36 k-points): from 9 s (bands at 15 k-points) to 32 s (bands at 189 k-points) on 16 vCPUs (Intel Xeon), summing to 78 s.", "Together these used 11 vCPU-hours."]}}